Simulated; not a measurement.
{"formula": "Cs2SiSeS2", "space_group": "C2/m", "property": "band gap", "method": {"name": "HSE06, without phonons or spin–orbit coupling, but for the values that name the coupling", "program": "dft", "known_error": "In our tests on 150 semiconductors to which it gave 1 to 4 eV, HSE06 missed the measured gap by 0.3 eV on average, and was up to about 1 eV too narrow in ionic ones."}, "notes": ["Coordinates of k are in the reciprocal axes of the conventional cell."], "structure": {"cell": {"a": 13.746, "b": 7.205, "c": 9.963, "beta": 125.11}, "sites": [["Cs", "4i", 0.0735, 0, 0.3559], ["Cs", "4i", 0.2878, 0, 0.1767], ["Si", "4i", 0.3888, 0, 0.8275], ["Se", "4i", 0.3943, 0, 0.6092], ["S", "4g", 0, 0.2756, 0], ["S", "4i", 0.2207, 0, 0.7797]], "relaxed_in": "r²SCAN+rVV10", "starting_structure": "a calculated one, made by putting other elements into a structure from the Materials Project or the Crystallography Open Database and relaxing it with the learned potential PET-OMat"}, "values": {"band_gap_eV": 3.72, "gap_type": "indirect", "valence_top_at": "zone-boundary point k = (1, 0, 0)", "conduction_bottom_at": "zone-boundary point k = (1, 0, −0.5)", "least_direct_gap_eV": 3.83, "least_direct_gap_at": "zone-boundary point k = (1, 0, −0.5)", "band_gap_with_spin_orbit_eV": 3.7}, "ground_state": {"method": "r²SCAN+rVV10", "program": "dft", "energy_above_hull_meV_per_atom": 0, "band_gap_eV": 3.11, "magnetic_order": "none"}, "notes_on_the_results": {"notes": ["The gap with spin–orbit coupling is HSE06's, less the 0.02 eV that the coupling takes from the gap in r²SCAN on this structure."]}, "run_times": {"this_property": ["HSE06 single point with band energies (12 atoms, 16 k-points, bands at 3 k-points): 15 s on 16 vCPUs (AMD EPYC).", "r²SCAN single point, 2 runs (12 atoms): 11 s (30 k-points) and 18 s (100 k-points) on 4 vCPUs (AMD EPYC).", "r²SCAN single point with band energies (12 atoms, 30 k-points, bands at 74 k-points): 11 s on 16 vCPUs (AMD EPYC).", "r²SCAN single point with band energies (12 atoms, 30 k-points, bands at 36 k-points): 22 s on 4 vCPUs (Intel Xeon).", "r²SCAN+SOC single point with band energies (12 atoms, 30 k-points, with a search for the band edges over many further k-points): 22 s on 16 vCPUs (AMD EPYC).", "Together these used 16 vCPU-minutes.", "Of these, the runs added for a study of the band edges with spin–orbit coupling (methods run: r²SCAN, r²SCAN+SOC) used 12 vCPU-minutes.", "A calculation may also rest on runs that weren't added for it."]}}